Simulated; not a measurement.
{"formula": "LaAuSi", "space_group": "P6_3/mmc", "property": "Mössbauer parameters", "of": {"nucleus": "197Au"}, "method": {"name": "r²SCAN", "program": "dft", "known_error": "Those of linear gold(I) were 11 to 38% too small, and those of square-planar gold(III) up to 1.9 mm/s off, most of all where the measured one is near zero."}, "notes": ["Spin–orbit coupling is left out, which can move the gradients at and beside Au. In our tests it moved some heavy elements' by next to nothing, and Bi's in Bi₂Se₃ by over half.", "The line was fitted to shifts from −1.47 to +2.45 mm/s, so one outside that range may be further off."], "structure": {"cell": {"a": 4.372, "c": 8.481}, "sites": [["La", "2a", 0, 0, 0], ["Au", "2c", "1/3", "2/3", 0.25], ["Si", "2d", "1/3", "2/3", 0.75]], "relaxed_in": "r²SCAN", "starting_structure": "a calculated one, made by putting other elements into a structure from the Materials Project or the Crystallography Open Database and relaxing it with the learned potential PET-OMat"}, "values": {"sites": {"Au": {"isomer_shift_mm_per_s": null, "quadrupole_splitting_mm_per_s": 4.99, "Vzz_1e21_V_per_m2": 47.0, "asymmetry": 0, "Vzz_axis": "along c"}}}, "ground_state": {"method": "r²SCAN", "program": "dft", "energy_above_hull_meV_per_atom": 0, "magnetic_order": "none"}, "notes_on_the_results": {"notes": ["The parameters are for atoms at rest. Velocities are for the γ ray of 77.3 keV. The splitting has the sign of eQVzz, for the ground level's tabulated quadrupole moment Q of +547 mb (Stone, IAEA, INDC(NDS)-0833, 2021).", "At Au the isomer shift comes out as +4.65 mm/s.", "By Löwdin's projections in the DFT code, Au's d orbitals hold 9.53 electrons, and dxy + dx²−y² − (dxz + dyz)/2 − dz² is −0.07, with z along the axis of Vzz. These counts move charge from anions to cations, so they compare only between sites with like neighbours, and to about 0.03 electron. A positive imbalance makes Vzz more positive, but uneven p orbitals, which aren't counted, often outweigh it.", "The isomer shift is against a source in Pt, from the density at the nucleus by a straight line that is fitted to the measured shifts of 12 sites. It misses those by nearly a fifth of their range, so the shift isn't given as a value."]}, "run_times": {"this_property": ["r²SCAN single point with electric field gradients (6 atoms, 3,610 k-points): 27 s on 4 vCPUs (Intel Xeon).", "r²SCAN single point with electric field gradients on a coarser k-mesh as a check (6 atoms, 1,800 k-points): 40 s on 4 vCPUs (Intel Xeon).", "r²SCAN single point (6 atoms, 726 k-points): 12 s on 4 vCPUs (AMD EPYC).", "Together these used 5.3 vCPU-minutes."]}}